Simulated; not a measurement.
{"formula": "MgZnSe2", "space_group": "P-4m2", "property": "point defect", "of": {"defect": "Li on Zn's site"}, "method": {"name": "r²SCAN+rVV10 supercell at one k-point, searched from several starting structures in PBEsol, corrected for its size, and set against HSE06's band edges, with the energies of the states that are stable or nearly so from a larger supercell of 96 atoms", "program": "VASP 6.6.1, with our DFT code for the band edges and the permittivity, and pydefect 0.10.1 for the correction", "known_error": "Twenty-four acceptors' levels were 0.26 eV from measured ones on average, and mostly too deep, and localised holes were up to 0.8 eV too deep; formation energies were 0.5 eV off for Schottky and Frenkel pairs, nearly all in halides, and a like calculation of neutral oxygen vacancies was 0.8 eV off; those tests had no larger supercell, with which 21 acceptors' error fell from 0.22 to 0.16 eV."}, "notes": ["Charges from +1 to −1 were calculated, in a supercell of 48 atoms whose images lie 10.8 Å apart. There, at one mean-value k-point, away from Γ, VASP relaxed ten defect structures with PBEsol, and then, with r²SCAN+rVV10, the best at each charge that the defect held. A relaxation stops, often at its first step in the second functional, once it is predicted to gain under 4 meV more in the first or 8 meV in the second, and that gain is counted. One that runs out of steps may have up to 50 meV left. The size correction (after Kumagai and Oba) uses a static permittivity of 7.8 to 8.1 by axis.", "The remaining notes are on the crystal's structure and ground state.", "The gap in r²SCAN+rVV10 is typically 20 to 30% too narrow, by our tests."], "caution": "Some of these results are doubtful; see the notes after them.", "structure": {"cell": {"a": 4.08, "c": 5.817}, "sites": [["Mg", "1a", 0, 0, 0], ["Zn", "1c", 0.5, 0.5, 0.5], ["Se", "2g", 0, 0.5, 0.2629]], "relaxed_in": "r²SCAN+rVV10", "starting_structure": "an ordered model of a disordered alloy, made by putting other elements into a structure from the Materials Project or the Crystallography Open Database and relaxing it with the learned potential PET-OMat"}, "values": {"host_band_gap_eV": 2.94, "stable_charges": [0, -1], "further_charges_may_be_stable": true, "transition_levels": [{"charges": "0/-1", "above_valence_band_eV": 0.53, "below_conduction_band_eV": 2.41, "kind": "hole localised at the defect"}], "formation_energy_with_fermi_level_at_valence_band_top_eV": {"+1": 1.14, "0": 1.06, "-1": 1.59}, "formation_energy_with_fermi_level_in_mid_gap_eV": 0.12, "growth_for_these_energies": {"favours_the_defect": "most", "chemical_potentials_from_elements_at_0_K_eV": {"Li": -2.1, "Zn": -1.59}, "in_equilibrium_with": ["the phases into which the crystal would decompose, in its place", "solid MgSe from the Materials Project", "solid Li₂Se from the Materials Project", "solid MgSe₂ from the Materials Project"]}, "unpaired_electrons": {"0": 1, "-1": 0}, "capture_of_a_carrier": {"charge_before": 0, "captures": "electron", "zero_phonon_line_eV": 2.41, "relaxation_energy_eV": 0.57, "mean_phonon_energy_meV": 27, "huang_rhys_factor": 21.3, "classical_barrier_to_nonradiative_capture_eV": 1.47, "emission_peak_if_radiative_eV": 1.83, "emission_width_at_300_K_eV": 0.42}}, "ground_state": {"method": "r²SCAN+rVV10", "program": "our DFT code", "energy_above_hull_meV_per_atom": 30, "magnetic_order": "none"}, "notes_on_the_results": {"notes": ["Aligned by the mean electrostatic potential, HSE06's valence-band top lies 0.34 eV below r²SCAN+rVV10's, and its conduction-band bottom 0.18 eV above r²SCAN+rVV10's, whose gap is 2.42 eV with the supercell's settings. Unless it is said below, a deep level stays put while those edges move, so its depth changes by that edge's shift.", "With r²SCAN+rVV10, VASP also relaxed the states that are stable or nearly so in a larger supercell, of 96 atoms whose images lie 14.2 Å apart, and corrected them likewise. That changed their energies by +0.08 eV at +1, +0.04 eV at 0 with the hole trapped and 0.00 eV at −1. The results include those changes, while the structures, the relaxation that follows a capture and any other state's energy are the first cell's. Counting from the valence-band top, the first cell alone gave (0/−1) at 0.57 eV.", "At the level (0/−1) the hole is localised on a single Se (one with 1 Li, 2 Mg and 1 Zn neighbours). Its energy is taken from the orbital that it empties, in the distorted cell with that orbital filled, since r²SCAN would spread it out, and moves with the valence-band top from r²SCAN to HSE06. It isn't known whether the defect can turn positive, since no starting structure put a second hole into the first one's distortion.", "At a charge of −1, it has 4 Se at 2.51 Å, where Zn had 4 Se at 2.46 Å. At a charge of 0 the defect has the localised hole. 64% of its orbital is on one Se, with 6% on another Se nearby. The first Se's bond to Zn, of 2.41 Å, lengthens by 0.08 Å, its 2 bonds to Mg, of 2.50 Å, lengthen by 0.09 Å, and its bond to Li, of 2.51 Å, lengthens by 0.55 Å. The Se moves 0.35 Å relative to those neighbours.", "At a charge of +1 it or the atoms near it can rearrange, but the best such structure that was found misses being stable by 0.08 eV where it comes nearest: it has 4 Se at 2.40 to 2.54 Å, where Zn had 4 Se at 2.46 Å, and lies 0.6 Å off the site, and 2 Se atoms have moved 0.8 to 0.9 Å off their sites.", "These energies put the crystal 30 meV per atom above its competing phases of other formulas, which is within the functional's error, so it is taken as level with them, which narrows the chemical potentials' range or fixes them.", "At a charge of 0 the defect can capture an electron from the conduction-band bottom, which frees 2.41 eV. The atoms then move, by 3.6 amu^½ Å in mass-weighted distance, and give 0.57 eV to phonons, so the emission peaks at 1.83 eV. Of that relaxation, 0.11 eV is the correction for the cell's size, mostly for the ions' polarisation beyond it. The motion and its forces are only those within the cell. By the forces that set off that motion, the phonons' mean energy is 27 meV, and so the Huang–Rhys factor is 21. That makes the band 0.29 eV wide at half its height in the cold, and 0.42 eV at 300 K. The two states' parabolas cross 1.5 eV up, which is the classical barrier to capture without light. Any error in HSE06's gap passes into these energies. Stiff modes rule the phonons' mean energy, so the Huang–Rhys factor is a lower bound. In our tests in GaN, this method's emission peaks were 0.15 to 0.9 eV too low.", "With the Fermi level less than 1.35 eV below the conduction-band bottom its energy is below zero, so it would form until it had pushed the Fermi level back.", "Only the nearest neighbours are listed, so longer bonds may be left out. HSE06 often makes so wide a gap too narrow, by a few tenths of an eV or, in the widest, by over 2 eV, so levels may lie further from one edge or both than is given, and one just inside the true gap may be missed. The edges' error also passes into the formation energies of charged states, and of those with a shallow or localised carrier.", "The remaining notes are on the crystal's structure and ground state.", "Another structure of this formula, one from Alexandria in space group Pna2_1, lies 6 meV per atom below the crystal."]}, "run_times": {"this_property": ["Our DFT code, r²SCAN single point, 2 runs (4 atoms): 5 s (96 k-points) and 6 s (392 k-points) on 4 vCPUs (AMD EPYC).", "Our DFT code, r²SCAN single point with band energies, 3 runs (4 atoms): from 4 s (96 k-points, bands at 3 k-points) to 8 s (96 k-points, bands at 78 k-points) on 4 vCPUs (AMD EPYC), summing to 17 s.", "Our DFT code, HSE06 single point with band energies (4 atoms, 108 k-points, bands at 1 k-point): 15 s on 16 vCPUs (AMD EPYC).", "Our DFT code, r²SCAN DFPT Γ-point phonons, permittivity and Born charges with their ground state (4 atoms, 150 k-points, further k-points of its own for the field's response): 31 s on 4 vCPUs (AMD EPYC).", "pydefect, finite-size charge corrections, 17 runs: 2 to 4 s each on 4 vCPUs, summing to 44 s.", "Its runs, timed or not, include those on the perfect crystal, and any on an element, but not those behind its hull of competing phases."]}}